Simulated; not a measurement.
{"formula": "Ti5Nb5Sb6", "space_group": "Amm2", "property": "orbital make-up of the electronic states", "method": {"name": "r²SCAN, with Löwdin's projections of the states", "program": "our DFT code", "known_error": "In our tests on 61 crystals, our DFT code and VASP agreed within 0.05 eV on a centre and 1 point on a share nine times in ten, but another choice of orbitals often changes a share by 10 to 60% of itself, and typically moves a centre by 0.1 eV, or by 0.3 for an early metal's d and 0.7 for a metal's p."}, "notes": ["Our DFT code projects the states on free atoms' orbitals, made orthogonal by Löwdin's method, and our own script averages over energy, so counts and shares are approximate.", "A shell's centre is the mean energy of the middle 80% of its filled states, over all its element's atoms, and its marks are the means around their 10% and 90% points. Its count includes its share of the bonds, so a formally empty shell has one too.", "Energies are from the Fermi level, and states are counted down to −17 eV. A shell may have gaps between its marks, so its centre is a mean and needn't be a level. Weight in a distant band can pull a mark far out, and the centre too.", "Densities of states are of both spins, and are converged to about 5%, except beside narrow peaks and in dips. Those at the Fermi level are averaged over about 0.1 eV, so beside a steep edge they take in its tail.", "The rest of the states lies in shells that aren't named, such as most elements' outer s, or in no orbital, as between the atoms. Most metals' empty p shells aren't projected on, so their neighbours' counts and shares take in part of that weight.", "These states are calculated without spin–orbit coupling, which would split Sb 5p."], "values": {"filled_shells": {"Ti 3d": {"electrons_per_atom": 3.1, "centre_eV": -1.85, "lower_mark_eV": -5.1, "upper_mark_eV": -0.4}, "Nb 4d": {"electrons_per_atom": 4.4, "centre_eV": -2.2, "lower_mark_eV": -5.6, "upper_mark_eV": -0.5}, "Sb 5s": {"electrons_per_atom": 1.5, "centre_eV": -10.8, "lower_mark_eV": -12.0, "upper_mark_eV": -7.4}, "Sb 5p": {"electrons_per_atom": 3.6, "centre_eV": -4.29, "lower_mark_eV": -6.3, "upper_mark_eV": -2.3}}, "states_at_the_fermi_level_per_eV_per_atom": 0.57, "mean_states_per_eV_per_atom_in_ranges_from_the_fermi_level": {"−1.5 to 0 eV": 0.73, "−0.3 to 0 eV": 0.48, "0 to 0.3 eV": 0.59, "0 to 1.5 eV": 0.99}, "shares_at_the_fermi_level_percent": {"Nb 4d": 45, "Ti 3d": 43, "Sb 5p": 5, "Sb 5s": 1, "the rest": 6}, "states_at_the_fermi_level_per_eV_per_atom_of_its_element": {"Ti 3d": 0.77, "Nb 4d": 0.82, "Sb 5s": 0.011, "Sb 5p": 0.078}}, "structure": {"cell": {"a": 5.393, "b": 13.974, "c": 8.115}, "sites": [["Ti", "2a", 0, 0, 0], ["Ti", "8f", 0.243, 0.1672, 0.2294], ["Nb", "2b", 0.5, 0, 0.5189], ["Nb", "4d", 0, 0.1364, 0.5913], ["Nb", "4e", 0.5, 0.0993, 0.828], ["Sb", "2a", 0, 0, 0.3493], ["Sb", "2b", 0.5, 0, 0.1339], ["Sb", "4d", 0, 0.1851, 0.9172], ["Sb", "4e", 0.5, 0.2043, 0.5244]], "relaxed_in": "r²SCAN", "starting_structure": "a calculated one from the Alexandria database"}, "ground_state": {"method": "r²SCAN", "program": "our DFT code", "energy_above_hull_meV_per_atom": 100, "magnetic_order": "none"}, "notes_on_the_results": {"notes": ["Within 1.5 eV of the Fermi level the density of states, per eV and atom and averaged over about 0.1 eV, is highest (1.47) at +1.05 eV. Within 1.5 eV of the Fermi level it is lowest (0.44) at −0.15 eV."]}, "run_times": {"this_property": ["Our DFT code, r²SCAN single point with density of states (16 atoms, 175 k-points, 1,200-point k-mesh for the density of states): 3.1 min on 16 vCPUs (Intel Xeon)."]}}